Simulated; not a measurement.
{"formula": "Pd2AuF8", "space_group": "C2/m", "property": "orbital make-up of the electronic states", "method": {"name": "r²SCAN, with Löwdin's projections of the states", "program": "our DFT code", "known_error": "In our tests on 61 crystals, our DFT code and VASP agreed within 0.05 eV on a centre and 1 point on a share nine times in ten, but another choice of orbitals often changes a share by 10 to 60% of itself, and typically moves a centre by 0.1 eV, or by 0.3 for an early metal's d and 0.7 for a metal's p."}, "notes": ["Our DFT code projects the states on free atoms' orbitals, made orthogonal by Löwdin's method, and our own script averages over energy, so counts and shares are approximate.", "A shell's centre is the mean energy of the middle 80% of its filled states, over all its element's atoms, and its marks are the means around their 10% and 90% points. Its count includes its share of the bonds, so a formally empty shell has one too.", "What a shell has below the lowest energy that is counted, as in the 2s bands of N, O and F, is left out, so its count can be short.", "Energies are from the valence-band top, and states are counted down to −12 eV. A shell may have gaps between its marks, so its centre is a mean and needn't be a level. Weight in a distant band can pull a mark far out, and the centre too.", "The shares of the highest filled and the lowest empty state are means over any states that are degenerate with them. Those within 0.3 eV can differ, since a flatter band nearby can outweigh that state.", "The rest of the states lies in shells that aren't named, such as most elements' outer s, or in no orbital, as between the atoms. Most metals' empty p shells aren't projected on, so their neighbours' counts and shares take in part of that weight.", "These states are calculated without spin–orbit coupling, which would split Au 5d.", "The remaining notes are on the crystal's structure and ground state.", "r²SCAN can choose the wrong magnetic order, or give one to a crystal that really has none."], "caution": "The crystal's structure or ground state is in some doubt; see the notes after the results.", "structure": {"cell": {"a": 10.446, "b": 6.773, "c": 4.449, "beta": 91.24}, "sites": [["Pd", "4i", 0.3914, 0, 0.7518], ["Au", "2a", 0, 0, 0], ["F", "4i", 0.2101, 0, 0.7598], ["F", "4i", 0.4136, 0, 0.2528], ["F", "8j", 0.1055, 0.2085, 0.252]], "relaxed_in": "r²SCAN", "starting_structure": "a calculated one from the Alexandria database"}, "values": {"filled_shells": {"Pd 4d": {"electrons_per_atom": 8.0, "centre_eV": -2.95, "lower_mark_eV": -6.3, "upper_mark_eV": -0.9}, "Au 5d": {"electrons_per_atom": 9.0, "centre_eV": -2.55, "lower_mark_eV": -5.9, "upper_mark_eV": -0.7}, "F 2p": {"electrons_per_atom": 5.5, "centre_eV": -4.1, "lower_mark_eV": -6.4, "upper_mark_eV": -1.3}}, "shares_within_0.3_eV_of_the_valence_band_top_percent": {"Au 5d": 41, "F 2p": 37, "Pd 4d": 17, "the rest": 5}, "shares_within_0.3_eV_of_the_conduction_band_bottom_percent": {"Pd 4d": 47, "F 2p": 30, "Au 5d": 18, "the rest": 5}, "shares_of_the_highest_filled_state_percent": {"F 2p": 38, "Au 5d": 38, "Pd 4d": 19, "the rest": 5}, "shares_of_the_lowest_empty_state_percent": {"Pd 4d": 33, "Au 5d": 31, "F 2p": 31, "the rest": 6}}, "ground_state": {"method": "r²SCAN", "program": "our DFT code", "energy_above_hull_meV_per_atom": 98, "magnetic_order": "antiferromagnetic"}, "notes_on_the_results": {"notes": ["The remaining notes are on the crystal's structure and ground state.", "In its magnetic order, a distortion strains the crystal by up to 0.4% and shifts atoms by up to 0.02 Å, which is averaged out in the structure that is given.", "Without a U, the gap in r²SCAN of a compound with moments on an open d shell can be several times too narrow."]}, "run_times": {"this_property": ["Our DFT code, r²SCAN single point with density of states (22 atoms, 100 k-points, 640-point k-mesh for the density of states, spin-polarised): 95 s on 16 vCPUs (AMD EPYC)."]}}